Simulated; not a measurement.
{"formula": "LiB13C2", "space_group": "Imma", "property": "relaxed structure and formation energy", "method": {"name": "r²SCAN", "program": "dft", "known_error": "On alloys and other crystals with few anions or none in our tests, it missed measured formation enthalpies by 0.05 eV per atom and volumes by 1.5% on average. Its competing phases and elements may have used one too. Put on one zero, their energies agreed within 0.13 meV per atom in nine of ten, but about one magnetic run in fifty ended in another state."}, "notes": ["A learned potential took the relaxation's first steps, and DFT finished it. No distortion of lower symmetry was looked for, except any that an order of spins or orbitals brings, so the crystal may be unstable against one.", "The hull is built from a list of measured and predicted phases of these elements, in the same method. Most of those were relaxed by a learned potential and then loosely by DFT, which in a few left the potential's cell as it was.", "A label such as B1 counts that element's sites, in the structure's order.", "The formation energy is relative to bcc Li, α-rhombohedral B and graphite.", "The gap in r²SCAN is typically 20 to 30% too narrow, by our tests."], "values": {"formation_energy_eV_per_atom": -0.199, "energy_above_hull_meV_per_atom": 0, "cohesive_energy_eV_per_atom": 6.28, "band_gap_eV": 2.8, "gap_is_direct": false, "least_direct_gap_eV": 3.18, "density_g_per_cm3": 2.32, "volume_Å3_per_atom": 7.68, "magnetic_order": "none", "dimensions_of_bonding": 3, "is_polar": false, "nearest_neighbours_Å": {"B–C": 1.41, "B–B": 1.75, "Li–B": 2.45}, "neighbours": {"Li": "11 B at 2.45 to 2.76 Å and 2 Li at 2.96 Å [4 more B at 3.10 Å]", "B1": "2 C at 1.41 Å (176° apart) and 1 Li at 2.67 Å", "B2 and B5": "1 C at 1.62 to 1.63 Å and 5 B at 1.75 to 1.84 Å", "B3": "6 B at 1.80 to 1.84 Å and 1 Li at 2.51 Å", "B4": "6 B at 1.77 to 1.83 Å and 2 Li at 2.45 and 2.76 Å", "C": "4 B (1 at 1.41, 2 at 1.62 and 1 at 1.63 Å)"}, "shortest_distances_of_other_pairs_Å": {"Li–C": 2.97}, "lowest_mixture_of_other_formulas": [{"formula": "LiB6C", "space_group": "Amm2", "share_of_atoms": 0.5, "formation_energy_eV_per_atom": -0.274, "structure_is_from": "the Materials Project"}, {"formula": "B13C2", "space_group": "R-3m", "share_of_atoms": 0.469, "formation_energy_eV_per_atom": -0.092, "structure_is_from": "the Materials Project"}, {"formula": "B", "share_of_atoms": 0.031}], "energy_above_that_mixture_meV_per_atom": -19}, "structure": {"cell": {"a": 5.664, "b": 10.81, "c": 8.028}, "sites": [["Li", "4e", 0, 0.25, 0.1962], ["B", "4e", 0, 0.25, 0.8641], ["B", "8h", 0, 0.0738, 0.6772], ["B", "8h", 0, 0.1667, 0.4878], ["B", "16j", 0.1604, 0.0689, 0.3408], ["B", "16j", 0.2469, 0.0717, 0.9485], ["C", "8h", 0, 0.1193, 0.8704]], "relaxed_in": "r²SCAN", "before_relaxation": {"source": "a calculated one from the Materials Project", "space_group": "Imma", "cell": {"a": 5.665, "b": 10.809, "c": 8.028}, "sites": [["Li", "4e", 0, 0.25, 0.1978], ["B", "4e", 0, 0.25, 0.8641], ["B", "8h", 0, 0.0739, 0.6777], ["B", "8h", 0, 0.1667, 0.4872], ["B", "16j", 0.1604, 0.0689, 0.3411], ["B", "16j", 0.2469, 0.0718, 0.949], ["C", "8h", 0, 0.1195, 0.8709]]}}, "notes_on_the_results": {"notes": ["No other structure of this formula was found to lie lower.", "The relaxed crystal is itself among the listed phases, one from the Materials Project, and the Materials Project or the COD lists a sample in its space group.", "No moments survive from a start with parallel spins.", "The band gap is indirect, from the zone-boundary point k = (0, 1, 0) to a point near k = (0.22, 0, 0). The least direct gap lies at the zone-boundary point k = (0.5, 0, 0.5). Here k is in the reciprocal axes of the conventional cell."]}, "run_times": {"relaxation_and_ground_state": ["The learned potential PET-MAD, first guess at the structure, which DFT may not use (32 atoms): 17 s on 4 vCPUs (AMD EPYC).", "r²SCAN single point (32 atoms, 45 k-points, spin-polarised): 13 s on 4 vCPUs (AMD EPYC).", "r²SCAN single point (32 atoms, 192 k-points): 5 s on 16 vCPUs (AMD EPYC).", "r²SCAN relaxation (32 atoms, 45 k-points, 6 steps): 7 s on 16 vCPUs (AMD EPYC).", "r²SCAN single point with band energies, 2 runs (32 atoms, 45 k-points): 6 s (bands at 66 k-points) and 6 s (bands at 35 k-points) on 16 vCPUs (AMD EPYC).", "Together these used 8.4 vCPU-minutes."]}}